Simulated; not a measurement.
{"formula": "La2TiIr4Ga3", "space_group": "P-4m2", "property": "orbital make-up of the electronic states", "method": {"name": "r²SCAN, with Löwdin's projections of the states", "program": "our DFT code", "known_error": "In our tests on 61 crystals, our DFT code and VASP agreed within 0.05 eV on a centre and 1 point on a share nine times in ten, but another choice of orbitals often changes a share by 10 to 60% of itself, and typically moves a centre by 0.1 eV, or by 0.3 for an early metal's d and 0.7 for a metal's p."}, "notes": ["Our DFT code projects the states on free atoms' orbitals, made orthogonal by Löwdin's method, and our own script averages over energy, so counts and shares are approximate.", "A shell's centre is the mean energy of the middle 80% of its filled states, over all its element's atoms, and its marks are the means around their 10% and 90% points. Its count includes its share of the bonds, so a formally empty shell has one too.", "Energies are from the Fermi level, and states are counted down to −12 eV, or −17 for La 5d, Ti 3d, Ga 4s and Ga 4p. A shell may have gaps between its marks, so its centre is a mean and needn't be a level. Weight in a distant band can pull a mark far out, and the centre too.", "Densities of states are of both spins, and are converged to about 5%, except beside narrow peaks and in dips. Those at the Fermi level are averaged over about 0.1 eV, so beside a steep edge they take in its tail.", "The rest of the states lies in shells that aren't named, such as most elements' outer s, or in no orbital, as between the atoms. Most metals' empty p shells aren't projected on, so their neighbours' counts and shares take in part of that weight.", "The d shell of La is wide enough to take in part of the neighbours' states, so its weight in the filled states and at the Fermi level can be too high.", "The f shell of La is empty in the free atom, so its count is mixed in from other states, and its weight in the filled states and at the Fermi level depends much on the projection.", "These states are calculated without spin–orbit coupling, which would split Ir 5d."], "values": {"filled_shells": {"La 5d": {"electrons_per_atom": 2.0, "centre_eV": -2.86, "lower_mark_eV": -6.7, "upper_mark_eV": -0.4}, "La 4f": {"electrons_per_atom": 0.2, "centre_eV": -2.04, "lower_mark_eV": -4.3, "upper_mark_eV": -0.3}, "Ti 3d": {"electrons_per_atom": 2.7, "centre_eV": -2.31, "lower_mark_eV": -4.3, "upper_mark_eV": -0.3}, "Ir 5d": {"electrons_per_atom": 8.0, "centre_eV": -2.75, "lower_mark_eV": -4.4, "upper_mark_eV": -1.3}, "Ga 4s": {"electrons_per_atom": 1.2, "centre_eV": -7.19, "lower_mark_eV": -8.5, "upper_mark_eV": -2.6}, "Ga 4p": {"electrons_per_atom": 2.2, "centre_eV": -3.28, "lower_mark_eV": -5.7, "upper_mark_eV": -0.6}}, "states_at_the_fermi_level_per_eV_per_atom": 0.52, "mean_states_per_eV_per_atom_in_ranges_from_the_fermi_level": {"−1.5 to 0 eV": 0.6, "−0.3 to 0 eV": 0.5, "0 to 0.3 eV": 0.71, "0 to 1.5 eV": 0.61}, "shares_at_the_fermi_level_percent": {"Ir 5d": 25, "La 5d": 21, "Ga 4p": 20, "Ti 3d": 18, "Ga 4s": 4, "La 4f": 3, "the rest": 9}, "states_at_the_fermi_level_per_eV_per_atom_of_its_element": {"La 5d": 0.56, "La 4f": 0.071, "Ti 3d": 0.93, "Ir 5d": 0.33, "Ga 4s": 0.061, "Ga 4p": 0.35}}, "structure": {"cell": {"a": 4.237, "c": 10.632}, "sites": [["La", "2g", 0, 0.5, 0.2654], ["Ti", "1a", 0, 0, 0], ["Ir", "1c", 0.5, 0.5, 0.5], ["Ir", "1d", 0, 0, 0.5], ["Ir", "2g", 0, 0.5, 0.8638], ["Ga", "1b", 0.5, 0.5, 0], ["Ga", "2g", 0, 0.5, 0.6224]], "relaxed_in": "r²SCAN", "starting_structure": "a calculated one from the Alexandria database"}, "ground_state": {"method": "r²SCAN", "program": "our DFT code", "energy_above_hull_meV_per_atom": 21, "magnetic_order": "none"}, "notes_on_the_results": {"notes": ["Within 1.5 eV of the Fermi level the density of states, per eV and atom and averaged over about 0.1 eV, is highest (0.91) at +0.30 eV. It stays above half of that from −0.68 to +1.18 eV. Within 1.5 eV of the Fermi level it is lowest (0.099) at +1.45 eV."]}, "run_times": {"this_property": ["Our DFT code, r²SCAN single point with density of states (10 atoms, 324 k-points, 1,792-point k-mesh for the density of states): 42 s on 16 vCPUs (AMD EPYC)."]}}